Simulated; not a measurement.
{"formula": "Ca2TiTaO6", "space_group": "C2/m", "property": "orbital make-up of the electronic states", "method": {"name": "r²SCAN+U (U = 1.4 eV on Ti), with Löwdin's projections of the states", "program": "our DFT code", "known_error": "In our tests on eleven compounds of Cr to Ni, VASP's U, which acts on other orbitals than our DFT code's, gave the d states 1 to 9 points more of the valence edge, in one made the lowest empty state another band's, and moved the d states' centre up by up to 0.4 eV and the anion's p down by up to 0.6 in the five where those were compared, while another choice of orbitals often changes a share by 10 to 60% of itself."}, "notes": ["Our DFT code projects the states on free atoms' orbitals, made orthogonal by Löwdin's method, and our own script averages over energy, so counts and shares are approximate.", "A shell's centre is the mean energy of the middle 80% of its filled states, over all its element's atoms, and its marks are the means around their 10% and 90% points. Its count includes its share of the bonds, so a formally empty shell has one too.", "What a shell has below the lowest energy that is counted, as in the 2s bands of N, O and F, is left out, so its count can be short.", "Energies are from the valence-band top, and states are counted down to −12 eV. A shell may have gaps between its marks, so its centre is a mean and needn't be a level. Weight in a distant band can pull a mark far out, and the centre too.", "The U lowers the filled states of the shell that it acts on and raises the empty ones, so these figures depend on its size.", "The shares of the highest filled and the lowest empty state are means over any states that are degenerate with them. Those within 0.3 eV can differ, since a flatter band nearby can outweigh that state.", "The rest of the states lies in shells that aren't named, such as most elements' outer s, or in no orbital, as between the atoms. Most metals' empty p shells aren't projected on, so their neighbours' counts and shares take in part of that weight.", "The empty d shell of Ca is projected on for the shares, and not for the counts.", "The d shell of Ca is wide enough to take in part of the neighbours' states, so its weight in the filled states can be too high.", "These states are calculated without spin–orbit coupling, which would split Ta 5d.", "The remaining notes are on the crystal's structure and ground state.", "r²SCAN+U can choose the wrong magnetic order, or give one to a crystal that really has none.", "A U can give moments to a compound with one d electron that really has none, as it does the metal SrVO₃, and VO₂, whose ions really pair."], "caution": "The crystal's structure or ground state is in some doubt; see the notes after the results.", "structure": {"cell": {"a": 9.51, "b": 5.59, "c": 5.57, "beta": 126.03}, "sites": [["Ca", "4i", 0.25, 0, 0.7695], ["Ti", "2a", 0, 0, 0], ["Ta", "2d", 0, 0.5, 0.5], ["O", "4i", 0.2504, 0, 0.3496], ["O", "8j", 0.0551, 0.2539, 0.7984]], "relaxed_in": "r²SCAN+U (U = 1.4 eV on Ti)", "starting_structure": "a calculated one from the Alexandria database"}, "values": {"filled_shells": {"Ti 3d": {"electrons_per_atom": 2.1, "centre_eV": -3.71, "lower_mark_eV": -7.0, "upper_mark_eV": -0.1}, "Ta 5d": {"electrons_per_atom": 2.4, "centre_eV": -6.52, "lower_mark_eV": -7.3, "upper_mark_eV": -4.7}, "O 2p": {"electrons_per_atom": 5.1, "centre_eV": -5.02, "lower_mark_eV": -7.0, "upper_mark_eV": -3.5}}, "shares_within_0.3_eV_of_the_valence_band_top_percent": {"Ti 3d": 76, "O 2p": 14, "Ta 5d": 6, "Ca 3d": 2, "the rest": 1}, "shares_within_0.3_eV_of_the_conduction_band_bottom_percent": {"Ti 3d": 53, "Ta 5d": 38, "O 2p": 4, "Ca 3d": 4, "the rest": 1}, "shares_of_the_highest_filled_state_percent": {"Ti 3d": 81, "O 2p": 15, "Ca 3d": 2, "the rest": 3}, "shares_of_the_lowest_empty_state_percent": {"Ti 3d": 53, "Ta 5d": 39, "Ca 3d": 5, "O 2p": 2, "the rest": 1}}, "ground_state": {"method": "r²SCAN+U", "program": "our DFT code", "energy_above_hull_meV_per_atom": 8, "magnetic_order": "antiferromagnetic"}, "notes_on_the_results": {"notes": ["The remaining notes are on the crystal's structure and ground state.", "The crystal lies 8 meV per atom above another structure of this formula, one from the Materials Project in space group P2_1/m.", "The electrons with a U may settle in several states, and this is the lowest that a search found in this cell."]}, "run_times": {"this_property": ["Our DFT code, r²SCAN+U single point with density of states, 2 runs (20 atoms, 144 k-points, 700-point k-mesh for the density of states, spin-polarised): 2.6 to 3.1 min each on 16 vCPUs (AMD EPYC).", "Of these, the runs added for the analysis of the shells (methods run: r²SCAN+U) used 42 vCPU-minutes.", "Of these, the runs added for the analysis of the band edges (methods run: r²SCAN+U) used 50 vCPU-minutes.", "A calculation may also rest on runs that weren't added for it."]}}